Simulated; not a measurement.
{"formula": "IrPTe", "space_group": "Pbca", "property": "point defect", "of": {"defect": "As on P's site"}, "method": {"name": "HSE06 supercell at one k-point, with the atoms held where r²SCAN left them after a search in PBEsol, and corrected for its size", "program": "VASP 6.6.1, with our DFT code for the band gap and the permittivities, and pydefect 0.10.1 for the correction"}, "notes": ["Charges from +2 to −2 were calculated, in a supercell of 96 atoms whose images lie 12.2 Å apart. There, at one mean-value k-point, away from Γ, VASP relaxed 15 defect structures with PBEsol, and then, with r²SCAN, the best at each charge that the defect held. A relaxation stops, often at its first step in the second functional, once it is predicted to gain under 4 meV more in the first or 8 meV in the second, and that gain is counted. One that runs out of steps may have up to 50 meV left. The size correction (after Kumagai and Oba) uses a static permittivity of 20 to 24 by axis.", "VASP then ran HSE06 on one of the defect's structures and on the perfect cell, with the atoms held. Those are the states that were stable in r²SCAN or might become so, and the hybrid hasn't tested any other charge. The valence-band top is the perfect cell's highest level, moved by r²SCAN's step from its k-point to the true top, and the gap of 1.5 eV is HSE06's by our DFT code. These values leave out spin–orbit coupling, which hardly changes the ground state's gap.", "An electron that might trap itself beside it wasn't sought. Only the nearest neighbours are listed, so longer bonds may be left out.", "The remaining notes are on the crystal's structure and ground state.", "A real form can lie above another if it is made at high pressure or temperature. DFT can also misrank two forms, as r²SCAN puts rutile above anatase, and hcp Co above bcc."], "caution": "The crystal's structure or ground state is in some doubt; see the notes after the results.", "values": {"host_band_gap_eV": 1.53, "stable_charges": [0], "transition_levels": []}, "structure": {"cell": {"a": 6.069, "b": 6.089, "c": 12.305}, "sites": [["Ir", "8c", 0.0209, 0.174, 0.1418], ["P", "8c", 0.123, 0.5455, 0.1898], ["Te", "8c", 0.1197, 0.2112, 0.9271]], "relaxed_in": "r²SCAN", "starting_structure": "a calculated one from the Materials Project"}, "ground_state": {"method": "r²SCAN", "program": "our DFT code", "energy_above_hull_meV_per_atom": 36, "magnetic_order": "none"}, "notes_on_the_results": {"notes": ["The defect is neutral at every Fermi level, with no level found in the gap. No positive state was found to be stable in the gap. No negative state was found to be stable in the gap.", "Counting from the valence-band top, the study from r²SCAN's energies, in the same gap, has no level in the gap.", "At a charge of 0, it has 3 Ir at 2.44 to 2.48 Å and 1 Te at 2.60 Å, where P had 3 Ir at 2.37 to 2.42 Å and 1 Te at 2.54 Å.", "The remaining notes are on the crystal's structure and ground state.", "Another structure of this formula, one built by analogy with a form of IrAsTe, in space group P2_13, lies 28 meV per atom below the crystal.", "Without spin–orbit coupling, a narrow gap in r²SCAN of a compound of Sb, Te, Hg or Tl can be too wide as well as too narrow."], "on_the_method": {"known_error": "This sort of defect wasn't checked systematically, but donors' levels deeper than 0.1 eV were 0.3 eV from measured ones on average, and anion vacancies' 0.5 eV."}}, "run_times": {"this_property": ["Our DFT code, r²SCAN single point (24 atoms, 24 k-points): 15 s on 4 vCPUs (AMD EPYC).", "Our DFT code, HSE06 single point with band energies (24 atoms, 75 k-points, bands at 4 k-points): 6.2 min on 32 vCPUs (AMD EPYC).", "Our DFT code, r²SCAN single point with band energies (24 atoms, 75 k-points, bands at 4 k-points): 10 s on 16 vCPUs (AMD EPYC).", "Our DFT code, r²SCAN DFPT Γ-point phonons, permittivity and Born charges with their ground state (24 atoms, 48 k-points, further k-points of its own for the field's response): 3.3 min on 16 vCPUs (AMD EPYC).", "pydefect, finite-size charge corrections, 12 runs: 2 s each on 4 vCPUs (Intel Xeon), summing to 24 s.", "Its runs, timed or not, include those on the perfect crystal, and the semilocal search for the defect's structures."]}}